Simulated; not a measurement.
{"formula": "BaPtSn2Ge", "space_group": "I4mm", "property": "Bader charges", "method": {"name": "r²SCAN, with Bader's analysis of the density", "program": "our DFT code", "known_error": "In our tests on over 100 crystals, our DFT code's and VASP's mean charges of an element differed by 0.01 e in the median, and by about 0.3 e at most, in perchlorates, where our DFT code's match a calculation with all the electrons."}, "notes": ["A Bader charge is not an oxidation state: in a salt it's usually smaller, and in an alloy it also counts how the atoms share the space.", "Our own script averages the atoms' charges, and gives any maximum of the density on a bond between two like atoms of a non-metal or metalloid to those atoms.", "Electrons between the atoms, as in an electride, count as an atom's unless the density has a maximum there.", "The values leave out spin–orbit coupling."], "values": {"mean_charges_e": {"Ba": 1.27, "Pt": -1.29, "Sn": 0.21, "Ge": -0.4}, "mean_basin_volumes_Å3": {"Ba": 26.2, "Pt": 27.2, "Sn": 24.4, "Ge": 23.7}}, "structure": {"cell": {"a": 4.81, "c": 10.888}, "sites": [["Ba", "2a", 0, 0, 0], ["Pt", "2a", 0, 0, 0.3568], ["Sn", "4b", 0, 0.5, 0.2434], ["Ge", "2a", 0, 0, 0.5838]], "relaxed_in": "r²SCAN", "starting_structure": "a calculated one from the Open Quantum Materials Database"}, "ground_state": {"method": "r²SCAN", "program": "our DFT code", "energy_above_hull_meV_per_atom": 1, "magnetic_order": "none"}, "run_times": {"this_property": ["Our DFT code, r²SCAN single point with Bader charges (5 atoms, 800 k-points): 23 s on 4 vCPUs (AMD EPYC)."]}}